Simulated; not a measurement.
{"formula": "Ba2CdB6O12", "space_group": "R-3", "property": "band gap under pressure", "method": {"name": "r²SCAN, from cells of slightly less and more volume with the shape and atoms relaxed, at 0 K", "program": "dft", "known_error": "In our tests of r²SCAN on nine mostly stiff crystals without moments, the gap's dE/d ln V was on average 1.0 eV from the measured one and its dE/dP 7 meV per GPa, though a soft crystal's error per GPa can be many times that."}, "notes": ["The remaining notes are on the crystal's structure and ground state.", "The gap in r²SCAN is typically 20 to 30% too narrow, by our tests."], "structure": {"cell": {"a": 7.161, "c": 17.268}, "sites": [["Ba", "6c", 0, 0, 0.2092], ["Cd", "3a", 0, 0, 0], ["B", "18f", 0.0478, 0.2187, 0.5861], ["O", "18f", 0.0008, 0.2488, 0.9141], ["O", "18f", 0.0455, 0.211, 0.4119]], "relaxed_in": "r²SCAN", "starting_structure": "a calculated one from the Materials Project"}, "values": {"gap_slope_with_pressure_meV_per_GPa": 72.0, "gap_slope_with_log_volume_eV": -3.93, "least_direct_gap_slope_with_log_volume_eV": -6.05, "hydrostatic_bulk_modulus_GPa": 54.5}, "ground_state": {"method": "r²SCAN", "program": "dft", "energy_above_hull_meV_per_atom": 0, "band_gap_eV": 5.14, "magnetic_order": "none"}, "notes_on_the_results": {"notes": ["With 2% less and more volume (steps of 0.02 in ln V), and the shape and atoms relaxed, the pressure changes by +1.15 and −1.04 GPa, which is a bulk modulus of 54.5 GPa. Each 1% of volume changes a by 0.14% and c by 0.72%.", "The r²SCAN gap changes by +78 meV when squeezed and by −79 meV when stretched, so dE/d ln V is −3.93 eV and dE/dP is 72.0 meV per GPa.", "The least direct gap changes by +123 meV when squeezed and by −120 meV when stretched, so its dE/d ln V is −6.05 eV and its dE/dP is 111.0 meV per GPa."]}, "run_times": {"this_property": ["r²SCAN relaxation in a fixed cell, 5 runs (21 atoms, 162 k-points): from 11 s (3 steps) to 25 s (7 steps) on 16 vCPUs (AMD EPYC), summing to 82 s.", "r²SCAN single point with band energies, 3 runs (21 atoms, 50 k-points, bands at 15 k-points): 15 s each on 4 vCPUs (AMD EPYC), summing to 45 s.", "Together these used 25 vCPU-minutes."]}}